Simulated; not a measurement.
{"subject": "A step of wet etching: the Si–O bond of SiF₃–OSiH₃, attacked in water by HF₂⁻, with no further water molecules", "context": "The cluster is a free molecule that stands for one site of SiO₂, with no lattice to hold it. The etchant is met in buffered and dilute HF. Clusters and etchants are crossed systematically, so this needn't be a workable etch, and one step's rate isn't a film's etch rate.", "cluster_smiles": "F[Si:1](F)(F)[O:2][SiH3]", "etchant_smiles": "[F-:3].F", "numbered_atoms": "1 is the centre, 2 leaves it, and 3 or an atom like it attacks. Protons on N, O, S and halogens are free to move, so the names are of the starting forms.", "total_charge": -1, "method": {"search": "A learned potential (OrbMol-v2), with a correction for the solvent that we fitted to DFT, searched at random for the complexes, intermediates and saddles, with protons passing directly or by way of the other molecules. It kept only paths on which the named etchant breaks the named bond, though a water may bind the centre too, and which leave the cluster's other bonds whole. So an attack by another of the molecules, on another bond or on a capping group may be faster. Most of that search ran on a quicker network that we taught to copy the potential, which then refined the lowest. All structures are closed shells, so no path by way of radicals, or of the solid's own electrons and holes, was searched.", "structures_and_vibrations": "B3LYP-D4 in PySCF, in a C-PCM continuum of water with SMD's radii (but at least 2 Å for metals), then converged the lowest candidates, followed each saddle downhill to both its ends by relaxations in short steps, and gave the vibrations, by differences of its forces. Its basis is def2-SVP on H to F, and def2-TZVP on heavier atoms without the main groups' f functions, with diffuse functions on N, chalcogens and halogens. Every structure, vibration and energy here is from DFT or beyond. ", "energies": "Final energies are single points by PySCF, in the def2-TZVPD basis with density fitting, in SMD's continuum of water at 25 °C, with SMD18's radii for Br and I and at least 2 Å for each metal. Elements past Kr have def2's scalar-relativistic core potentials, and there is no other relativity, no spin–orbit coupling and no counterpoise correction. The second continuum is C-PCM, with 1.2 times the van der Waals radii (1.32 Å for H, and at least 2.4 Å for metals) and no surface tensions. The values in a vacuum are on the same structures. There most ions with two or more negative charges don't bind their last electrons, which only the basis holds in. CCSD(T) is a composite estimate of its basis limit in a vacuum, with ωB97M-V's solvation energy added: Hartree–Fock in quadruple zeta, MP2's correlation extrapolated from triple and quadruple zeta (both by PySCF), and Psi4's DLPNO-CCSD(T) less its local MP2 in triple zeta, with its normal cut-offs, but for a tight one on pairs and looser ones on triples. The bases are jun-cc-pV(n+d)Z for H, B to F and Al to Cl, cc-pwCVnZ for the d block, and aug-cc-pwCVnZ less its highest diffuse shell for the heavier p block, with core potentials from Cu on. The d block's outer cores and the heavier p block's d shells are correlated, and other cores are frozen. On 14 small reactions of ours, the local approximation was 0.014 eV (0.6% of their mean size) from canonical CCSD(T) on average, and at most 0.04 eV (3%), and bound every complex a little too weakly.", "charges_and_bond_orders": "Charges, Wiberg's bond orders (both in intrinsic atomic orbitals) and frontier levels are ωB97M-V's in SMD. Atoms are numbered by their lines in that point's own structure, and angles are in degrees.", "free_energies": "A free energy adds to each method's energy the zero-point and thermal terms of a rigid rotor and harmonic oscillator, with Grimme's free-rotor entropy for soft modes, at 1 mol/L. Each state is the lowest arrangement that was found for it, with no symmetry number or entropy of conformers, so values are for one bond. Changes of conformer and of hydrogen bonds, the moves of protons away from an intermediate's centre or within the reactants' and products' complexes, and a metal's uptake of water are all taken to be fast.", "barriers_and_rates": "The barrier is the largest rise in free energy along the path, from the separate reactants, their complex, or any intermediate that is reached before that rise's top. B3LYP-D4, with estimated thermal terms, judges which minima off the path are so reached. But where such a minimum seemed deep enough to raise the barrier, and its way in lay within about 30 kJ/mol of that top, ωB97M-V at 25 °C settles it for all methods. Every method's barrier is along the path that is lowest by ωB97M-V, which needn't be its own lowest. Rates are Eyring's, with no tunnelling or recrossing. The continuum is that of pure water at 25 °C at every temperature, which is a rough stand-in for a hot or concentrated bath, and its own entropy is counted in the energy. Bringing molecules together costs a gas's entropy here, so a barrier from the separate reactants probably grows too fast with temperature, by roughly 15 kJ/mol in 100 K, and these rates give no reliable activation energy."}, "known_errors": "These calculations missed their check against measurements, in every method. On 31 measured rates of molecules in water, ωB97M-V's barriers are 13 kJ/mol (17%) off on average, which is over a hundredfold in rate. It orders 49 of 53 clearly different pairs of molecules' rates rightly, but its differences are about as far off as the measured ones are large. Against 19 etch rates of Si, Ge and their compounds, each taken as one site's barrier, it's 27 kJ/mol (30%) off, and orders only 16 of 21 clear pairs rightly, so it doesn't predict selectivities. Its 22 activation energies are 30 kJ/mol (51%) too low on average. No molecule tested an oxidation, fluoride's attack on Si, or any bond of Si or Ge but Si–O, and nothing tested HfO₂, ZrO₂, a low-k film or any III–V compound but AlN. For Si–O bonds, ωB97M-V's barriers are 13 kJ/mol (19%) too high on average for four methylsiloxanes with H₃O⁺ and OH⁻, but 30 (30%) too low against six etch rates of silica. The continuum alone hydrates a small ion too weakly, so with few waters the separate reactants lie too high, by tens of kJ/mol where there are none, and the levels above them are too low. The barrier can still be much higher, with so little water to carry a proton or hydrate the group that leaves. In our own tests, three new searches in place of the one, with an earlier and less thorough way of following them up, moved 102 barriers by 4 kJ/mol (6%) on average, 13 of them by over 10, and by at most 26. Converging and vibrating the structures again in a triple-zeta basis on every atom moved 21 smaller cases' barriers by 1.2 kJ/mol (1.4%) on average, and by at most 4. The forces leave out the grid's response. Adding it, on a finer grid, moved 34 structures' free energies by 0.3 kJ/mol on average (0.4% of a typical barrier), and by at most 3.", "separate_reactants": {"about": "The zero of every level is the cluster alone at 1 mol/L, and the etchant together with its waters at 1 mol/L, each in the continuum.", "cluster": {"centre": "Si2", "centre's_charge": 2.16, "centre's_neighbours": [{"atoms": "Si2–O5", "group": "O(Si), which leaves", "length_ang": 1.569, "bond_order": 0.81, "charge": -1.02, "hydrogen_bonds_accepted": 0}, {"atoms": "Si2–F1", "group": "F", "length_ang": 1.585, "bond_order": 0.66, "charge": -0.57, "hydrogen_bonds_accepted": 0, "angle_from_the_leaving_atom": 112}, {"atoms": "Si2–F3", "group": "F", "length_ang": 1.586, "bond_order": 0.66, "charge": -0.57, "hydrogen_bonds_accepted": 0, "angle_from_the_leaving_atom": 112}, {"atoms": "Si2–F4", "group": "F", "length_ang": 1.586, "bond_order": 0.66, "charge": -0.57, "hydrogen_bonds_accepted": 0, "angle_from_the_leaving_atom": 112}], "highest_filled_eV": -11.712, "lowest_empty_eV": 0.612}, "etchant_with_its_waters": {"molecules": "HF₂⁻", "highest_filled_eV": -11.583}}, "mechanism": "associative: the centre takes a new group, and the bond breaks afterwards", "lowest_path_found": [{"point": "held point 1", "what": "No lower saddle was found for this part, in which Si2–F8 forms. In its place this is the structure relaxed with Si2–F8 held apart, from which DFT falls to the bonded side when it's let go.", "force_left_on_that_bond_eV_per_ang": 0.14, "free_energy_at_25_C_kJ_per_mol": {"ωB97M-V": 17.9, "PBE0-D3(BJ)": 21.7, "r²SCAN-D4": 15.7, "LC-ωPBE-D3(BJ)": 22.9, "CCSD(T)": 19.6, "ωB97M-V in C-PCM": 19.5}, "energy_without_thermal_terms_by_ωB97M-V_kJ_per_mol": -19.0, "centre": "Si2", "centre's_charge": 2.14, "centre's_neighbours": [{"atoms": "Si2–O5", "group": "O(Si), which leaves", "length_ang": 1.574, "bond_order": 0.81, "charge": -1.02, "hydrogen_bonds_accepted": 0}, {"atoms": "Si2–F1", "group": "F", "length_ang": 1.588, "bond_order": 0.65, "charge": -0.57, "hydrogen_bonds_accepted": 0, "angle_from_the_leaving_atom": 110}, {"atoms": "Si2–F3", "group": "F", "length_ang": 1.586, "bond_order": 0.66, "charge": -0.57, "hydrogen_bonds_accepted": 0, "angle_from_the_leaving_atom": 114}, {"atoms": "Si2–F4", "group": "F", "length_ang": 1.586, "bond_order": 0.66, "charge": -0.57, "hydrogen_bonds_accepted": 0, "angle_from_the_leaving_atom": 114}, {"atoms": "Si2–F8", "group": "F", "length_ang": 3.275, "bond_order": 0, "charge": -0.68, "hydrogen_bonds_accepted": 1, "angle_from_the_leaving_atom": 68}]}, {"point": "intermediate 1", "what": "an adduct", "molecules": "Si₂H₃OF₄⁻ + HF", "free_energy_at_25_C_kJ_per_mol": {"ωB97M-V": -33.4, "PBE0-D3(BJ)": -24.5, "r²SCAN-D4": -33.1, "LC-ωPBE-D3(BJ)": -23.8, "CCSD(T)": -33.2, "ωB97M-V in C-PCM": -31.2}, "energy_without_thermal_terms_by_ωB97M-V_kJ_per_mol": -85.1, "centre": "Si2", "centre's_charge": 2.06, "centre's_neighbours": [{"atoms": "Si2–O5", "group": "O(Si), which leaves", "length_ang": 1.68, "bond_order": 0.64, "charge": -0.99, "hydrogen_bonds_accepted": 1}, {"atoms": "Si2–F1", "group": "F", "length_ang": 1.633, "bond_order": 0.6, "charge": -0.6, "hydrogen_bonds_accepted": 0, "angle_from_the_leaving_atom": 121}, {"atoms": "Si2–F3", "group": "F", "length_ang": 1.697, "bond_order": 0.51, "charge": -0.63, "hydrogen_bonds_accepted": 0, "angle_from_the_leaving_atom": 90}, {"atoms": "Si2–F4", "group": "F", "length_ang": 1.633, "bond_order": 0.6, "charge": -0.6, "hydrogen_bonds_accepted": 0, "angle_from_the_leaving_atom": 121}, {"atoms": "Si2–F7", "group": "F", "length_ang": 1.677, "bond_order": 0.53, "charge": -0.64, "hydrogen_bonds_accepted": 0, "angle_from_the_leaving_atom": 90}]}, {"point": "saddle 1", "what": "Between the two ends of its descents, Si2–F7 forms and H12 moves from F7 to O5.", "unstable_mode_per_cm": "812i", "that_mode_mostly_changes": ["F7–H12", "O5–H12"], "free_energy_at_25_C_kJ_per_mol": {"ωB97M-V": 27.2, "PBE0-D3(BJ)": 37.5, "r²SCAN-D4": 21.9, "LC-ωPBE-D3(BJ)": 36.2, "CCSD(T)": 37.2, "ωB97M-V in C-PCM": 31.2}, "energy_without_thermal_terms_by_ωB97M-V_kJ_per_mol": -18.0, "centre": "Si2", "centre's_charge": 2.03, "centre's_neighbours": [{"atoms": "Si2–O5", "group": "OH(Si), which leaves", "length_ang": 1.811, "bond_order": 0.45, "charge": -0.93, "hydrogen_bonds_accepted": 0}, {"atoms": "Si2–F1", "group": "F", "length_ang": 1.667, "bond_order": 0.54, "charge": -0.63, "hydrogen_bonds_accepted": 0, "angle_from_the_leaving_atom": 88}, {"atoms": "Si2–F3", "group": "F", "length_ang": 1.64, "bond_order": 0.57, "charge": -0.61, "hydrogen_bonds_accepted": 0, "angle_from_the_leaving_atom": 99}, {"atoms": "Si2–F4", "group": "F", "length_ang": 1.653, "bond_order": 0.57, "charge": -0.62, "hydrogen_bonds_accepted": 0, "angle_from_the_leaving_atom": 159}, {"atoms": "Si2–F7", "group": "F", "length_ang": 2.133, "bond_order": 0.22, "charge": -0.58, "hydrogen_bonds_accepted": 1, "angle_from_the_leaving_atom": 68}, {"atoms": "Si2–F8", "group": "F", "length_ang": 1.663, "bond_order": 0.55, "charge": -0.63, "hydrogen_bonds_accepted": 0, "angle_from_the_leaving_atom": 88}], "other_changing_bonds": [{"atoms": "O5–H12", "length_ang": 1.203, "bond_order": 0.41}, {"atoms": "F7–H12", "length_ang": 1.165, "bond_order": 0.38}]}, {"point": "intermediate 2", "what": "an adduct", "molecules": "Si₂H₄OF₅⁻", "free_energy_at_25_C_kJ_per_mol": {"ωB97M-V": -50.0, "PBE0-D3(BJ)": -31.6, "r²SCAN-D4": -46.5, "LC-ωPBE-D3(BJ)": -37.2, "CCSD(T)": -43.9, "ωB97M-V in C-PCM": -42.4}, "energy_without_thermal_terms_by_ωB97M-V_kJ_per_mol": -105.3, "centre": "Si2", "centre's_charge": 2.02, "centre's_neighbours": [{"atoms": "Si2–O5", "group": "OH(Si), which leaves", "length_ang": 1.982, "bond_order": 0.32, "charge": -0.81, "hydrogen_bonds_accepted": 0}, {"atoms": "Si2–F1", "group": "F", "length_ang": 1.692, "bond_order": 0.5, "charge": -0.63, "hydrogen_bonds_accepted": 0, "angle_from_the_leaving_atom": 83}, {"atoms": "Si2–F3", "group": "F", "length_ang": 1.686, "bond_order": 0.52, "charge": -0.65, "hydrogen_bonds_accepted": 0, "angle_from_the_leaving_atom": 87}, {"atoms": "Si2–F4", "group": "F", "length_ang": 1.667, "bond_order": 0.55, "charge": -0.63, "hydrogen_bonds_accepted": 0, "angle_from_the_leaving_atom": 179}, {"atoms": "Si2–F7", "group": "F", "length_ang": 1.681, "bond_order": 0.52, "charge": -0.64, "hydrogen_bonds_accepted": 0, "angle_from_the_leaving_atom": 85}, {"atoms": "Si2–F8", "group": "F", "length_ang": 1.686, "bond_order": 0.52, "charge": -0.65, "hydrogen_bonds_accepted": 0, "angle_from_the_leaving_atom": 87}]}, {"point": "saddle 2", "what": "Between the two ends of its descents, Si2–O5 breaks.", "unstable_mode_per_cm": "58i", "that_mode_mostly_changes": ["Si2–O5"], "free_energy_at_25_C_kJ_per_mol": {"ωB97M-V": -37.8, "PBE0-D3(BJ)": -24.8, "r²SCAN-D4": -37.2, "LC-ωPBE-D3(BJ)": -25.1, "CCSD(T)": -37.0, "ωB97M-V in C-PCM": -31.0}, "energy_without_thermal_terms_by_ωB97M-V_kJ_per_mol": -87.1, "centre": "Si2", "centre's_charge": 2.09, "centre's_neighbours": [{"atoms": "Si2–O5", "group": "OH(Si), which leaves", "length_ang": 3.158, "bond_order": 0.03, "charge": -0.9, "hydrogen_bonds_accepted": 0}, {"atoms": "Si2–F1", "group": "F", "length_ang": 1.64, "bond_order": 0.59, "charge": -0.61, "hydrogen_bonds_accepted": 0, "angle_from_the_leaving_atom": 67}, {"atoms": "Si2–F3", "group": "F", "length_ang": 1.677, "bond_order": 0.54, "charge": -0.64, "hydrogen_bonds_accepted": 0, "angle_from_the_leaving_atom": 85}, {"atoms": "Si2–F4", "group": "F", "length_ang": 1.677, "bond_order": 0.54, "charge": -0.64, "hydrogen_bonds_accepted": 0, "angle_from_the_leaving_atom": 88}, {"atoms": "Si2–F7", "group": "F", "length_ang": 1.628, "bond_order": 0.59, "charge": -0.61, "hydrogen_bonds_accepted": 0, "angle_from_the_leaving_atom": 178}, {"atoms": "Si2–F8", "group": "F", "length_ang": 1.641, "bond_order": 0.58, "charge": -0.6, "hydrogen_bonds_accepted": 0, "angle_from_the_leaving_atom": 69}]}, {"point": "the products' complex", "molecules": "SiF₅⁻ + SiH₄O", "free_energy_at_25_C_kJ_per_mol": {"ωB97M-V": -54.6, "PBE0-D3(BJ)": -44.5, "r²SCAN-D4": -55.6, "LC-ωPBE-D3(BJ)": -42.3, "CCSD(T)": -55.9, "ωB97M-V in C-PCM": -48.2}, "energy_without_thermal_terms_by_ωB97M-V_kJ_per_mol": -102.3, "centre": "Si2", "centre's_charge": 2.1, "centre's_neighbours": [{"atoms": "Si2–O5", "group": "OH(Si), which leaves", "length_ang": 3.878, "bond_order": 0, "charge": -0.93, "hydrogen_bonds_accepted": 0}, {"atoms": "Si2–F1", "group": "F", "length_ang": 1.631, "bond_order": 0.6, "charge": -0.59, "hydrogen_bonds_accepted": 0}, {"atoms": "Si2–F3", "group": "F", "length_ang": 1.671, "bond_order": 0.55, "charge": -0.64, "hydrogen_bonds_accepted": 0}, {"atoms": "Si2–F4", "group": "F", "length_ang": 1.627, "bond_order": 0.6, "charge": -0.6, "hydrogen_bonds_accepted": 0}, {"atoms": "Si2–F7", "group": "F", "length_ang": 1.701, "bond_order": 0.51, "charge": -0.61, "hydrogen_bonds_accepted": 1}, {"atoms": "Si2–F8", "group": "F", "length_ang": 1.627, "bond_order": 0.6, "charge": -0.6, "hydrogen_bonds_accepted": 0}], "imaginary_modes_counted_as_real_per_cm": ["12i"]}], "barrier": {"at_25_C_kJ_per_mol": {"ωB97M-V": 60.7, "PBE0-D3(BJ)": 62.0, "r²SCAN-D4": 55.0, "LC-ωPBE-D3(BJ)": 60.0, "CCSD(T)": 70.4, "ωB97M-V in C-PCM": 62.4}, "range_over_the_methods_kJ_per_mol": 15.4, "that_range_as_percent_of_ωB97M-V's_barrier": 25, "by_ωB97M-V_it_runs": "from intermediate 1 to saddle 1", "its_parts_by_ωB97M-V_kJ_per_mol": {"energy_in_a_vacuum": 91.6, "the_continuum": -24.6, "zero_point_energy": -9.9, "thermal_enthalpy": -1.9, "minus_T_times_entropy": 5.4}, "the_same_rise_by_the_structures'_B3LYP-D4_kJ_per_mol": 68.4}, "rates": [{"celsius": 25, "barrier_by_ωB97M-V_kJ_per_mol": 60.7, "log10_of_the_rate_per_second_with_1_mol_per_L_of_etchant": {"ωB97M-V": 2.2, "PBE0-D3(BJ)": 1.9, "r²SCAN-D4": 3.2, "LC-ωPBE-D3(BJ)": 2.3, "CCSD(T)": 0.5, "ωB97M-V in C-PCM": 1.9}, "log10_of_the_dilute_rate_constant_from_the_separate_reactants_by_ωB97M-V_L_per_mol_s": 8.0}, {"celsius": 80, "barrier_by_ωB97M-V_kJ_per_mol": 61.5, "log10_of_the_rate_per_second_with_1_mol_per_L_of_etchant": {"ωB97M-V": 3.8, "PBE0-D3(BJ)": 3.6, "r²SCAN-D4": 4.6, "LC-ωPBE-D3(BJ)": 3.9, "CCSD(T)": 2.3, "ωB97M-V in C-PCM": 3.5}}], "no_reactants'_complex": "By ωB97M-V at 25 °C, the lowest that was found lies above both the separate reactants and a saddle or held point that leads on from it, so it's left out, and the path starts from the separate reactants.", "net_reaction": {"about": "That bond's reaction with the neutral reagent, between separate molecules in the continuum with no explicit water, each at 1 mol/L but for water, which is pure. Against eight measured equilibria, ωB97M-V's net reactions are 28 kJ/mol (109%) too favourable for the four in which HF replaces a borate's OH, and 6 (47%) off on average for the rest. Against the NBS tables (Wagman et al., J. Phys. Chem. Ref. Data 11, Suppl. 2, 1982), ωB97M-V in SMD hydrates a lone HF 14 kJ/mol (43%) too weakly, and a water 4 kJ/mol (16%) too strongly, which by itself makes the side with HF too high.", "smiles": "F + F[Si](F)(F)O[SiH3] >> F[Si](F)(F)F + O[SiH3]", "free_energy_at_25_C_kJ_per_mol": {"ωB97M-V": -10.3, "PBE0-D3(BJ)": -9.0, "r²SCAN-D4": -14.7, "LC-ωPBE-D3(BJ)": -5.9, "CCSD(T)": -10.4, "ωB97M-V in C-PCM": -7.1}, "energy_without_thermal_terms_by_ωB97M-V_kJ_per_mol": -5.2}, "starts_in_the_search": 12098, "series": ["Si–OSiH₃, with OH or F on the centre, in which what changes is the number of F groups on the centre", "Si–OSiH₃, with F or OSiH₃ on the centre, in which what changes is the number of OSiH₃ groups on the centre", "SiF₃ bound to another Si through O, in which what changes is the group that leaves", "Si–OSiH₃, with F or CH₃ on the centre, in which what changes is the number of CH₃ groups on the centre", "SiF₃ bound to SiH₃ through a bridge, in which what changes is the bridge", "SiF₃–OSiH₃ with each etchant"], "structures_ang": {"the separate cluster": ["F -0.840 -1.371 2.127", "Si -1.008 -0.107 1.184", "F -0.867 1.173 2.108", "F -2.503 -0.129 0.655", "O 0.038 -0.112 0.014", "Si 1.081 0.096 -1.262", "H 1.416 1.532 -1.351", "H 0.395 -0.367 -2.486", "H 2.287 -0.714 -0.989"], "held point 1": ["F 1.961 -0.190 2.866", "Si 0.975 0.353 1.746", "F 1.660 1.657 1.158", "F -0.336 0.814 2.510", "O 0.714 -0.763 0.667", "Si 0.062 -1.396 -0.730", "F -2.146 1.510 -2.615", "F -1.013 1.403 -0.636", "H 0.581 -2.782 -0.797", "H 0.540 -0.635 -1.899", "H -1.410 -1.426 -0.631", "H -1.588 1.456 -1.641"], "intermediate 1": ["F 0.771 -2.537 0.417", "Si 1.089 -0.961 0.129", "F 0.737 -1.207 -1.512", "F 2.611 -0.530 -0.278", "O -0.129 0.192 0.230", "Si -1.153 0.767 -0.971", "F 1.453 -0.734 1.751", "F -0.621 1.303 2.453", "H -2.007 -0.319 -1.496", "H -1.994 1.782 -0.298", "H -0.377 1.402 -2.057", "H -0.379 0.842 1.633"], "saddle 1": ["F 0.021 -0.140 1.955", "Si -0.312 1.025 0.811", "F -1.899 0.638 0.668", "F -0.336 2.179 1.995", "O 0.357 -0.092 -0.448", "Si -0.089 -1.541 -1.140", "F 1.809 1.177 0.644", "F -0.331 2.216 -0.350", "H -0.355 -2.553 -0.092", "H -1.310 -1.317 -1.944", "H 1.036 -1.969 -1.999", "H 1.409 0.376 -0.102"], "intermediate 2": ["F -1.528 0.639 0.020", "Si -0.124 1.158 0.808", "F -0.462 0.099 2.075", "F -0.841 2.453 1.574", "O 0.688 -0.390 -0.126", "Si -0.131 -1.506 -1.116", "F 1.415 1.411 1.436", "F 0.285 2.071 -0.549", "H -1.171 -2.180 -0.320", "H -0.693 -0.800 -2.282", "H 0.916 -2.463 -1.537", "H 1.645 -0.492 0.016"], "saddle 2": ["F 0.281 2.137 0.955", "Si 1.280 0.845 1.110", "F 0.189 0.178 2.195", "F 2.235 1.479 -0.114", "O -0.978 0.386 -1.051", "Si -1.254 -1.240 -1.246", "F 2.410 1.099 2.254", "F 1.433 -0.633 0.413", "H -0.125 -1.744 -2.056", "H -1.324 -1.948 0.054", "H -2.531 -1.466 -1.972", "H -1.616 0.908 -0.542"], "the products' complex": ["F -0.845 0.926 0.481", "Si 0.119 2.063 -0.177", "F -1.180 3.102 -0.333", "F 0.357 2.082 -1.787", "O 1.060 -1.698 -0.140", "Si -0.431 -2.308 0.242", "F 1.435 0.999 -0.010", "F 0.896 3.138 0.766", "H -1.478 -1.840 -0.700", "H -0.293 -3.779 0.131", "H -0.834 -1.954 1.626", "H 1.195 -0.729 -0.100"]}, "run_times": ["search by a learned potential (OrbMol-v2) plus a model of solvation (12 atoms): 891 s on 16 vCPUs (AMD EPYC).", "convergence of saddles, with the descents to their ends, by B3LYP-D4 in C-PCM water, in PySCF, 3 runs (12 atoms): 256 to 368 s each on 4 vCPUs (AMD EPYC).", "relaxation of the lowest candidates by B3LYP-D4 in C-PCM water, in PySCF, 10 runs (2 to 12 atoms): 12 to 448 s each on 4 vCPUs (AMD EPYC, Intel Xeon).", "vibrations by B3LYP-D4 in C-PCM water, in PySCF, 7 runs (12 atoms): 84 to 109 s each on 16 vCPUs (AMD EPYC, Intel Xeon).", "search by a learned potential (OrbMol-v2) plus a model of solvation, 5 runs (2 to 9 atoms): 11 to 175 s each on 4 vCPUs (AMD EPYC, Intel Xeon).", "vibrations by B3LYP-D4 in C-PCM water, in PySCF, 5 runs (2 to 9 atoms): 6 to 130 s each on 4 vCPUs (AMD EPYC).", "def2-TZVPD single points in PySCF, in four functionals in SMD water, and in ωB97M-V also in C-PCM and a vacuum, 12 runs (2 to 12 atoms): 11 to 238 s each on 4 vCPUs (AMD EPYC, Intel Xeon)."]}